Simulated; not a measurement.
{"material": "amorphous SiO₂/largely crystalline HfO₂ with an oxide layer of 50% Lu and 50% Mg", "family": "dipole layers between amorphous silica and largely crystalline hafnia", "design": {"dopant": "Mg", "codopant": "Lu", "share": 50}, "added_cations_1e14_per_cm2": {"Lu": 3.63, "Mg": 3.63}, "method": "Learned potentials made this structure. NEP89 quenched the two films, and PET-MAD relaxed them, and then, with every mass set to 25 u, melted the middle of the stack at 5000 K, held it at 3200 K for 4.5 ps, cooled it to 1400 K in 9 ps and then to 100 K, and relaxed it. r²SCAN at 500 eV (PAW, Γ point, dipole correction) then relaxed it for up to 12 steps, towards 0.12 eV/Å. Atoms tagged 0 stayed where the potentials put them, and those tagged 2 moved as one body. The undoped stacks' and crystalline oxides' values were calculated beforehand in the DFT code, with the same PAW files. A threshold shift is the vacuum step of a blank, which is the same stack with a layer of HfO₂, less this stack's.", "check_against_measurements": "This method missed its check: for six elements, differences between mean shifts were 0.32 V off, where 0.25 was allowed and predicting no change gives 0.44. That supports a large change's direction, and not its size. The other quantities are unchecked. No measured shift was compared for Lu.", "limits": "There is no silicon channel, gate metal or fixed charge, and the layer was put at the interface by hand. The potentials have no explicit long-range electrostatics. PET-MAD's energies favour large dipoles more than r²SCAN's do, so it probably exaggerates differences between layers. The slab's free faces can set its gap. The melt's height is fixed by an assumed volume for each oxide, which the added thickness mostly repeats.", "note": "This is one small glass. Its step scatters from glass to glass by 0.6 to 1.2 V, depending on the layer, so only the mean of many is a prediction. A state's shares are as the DFT code divides it among the atoms, and another division would give other shares.", "zero_of_the_shifts": "The blank only adds HfO₂ to HfO₂, which should shift nothing, yet its vacuum step lies 0.26 ± 0.05 V from that of the stack with no layer, for an unknown cause. So the zero of these shifts is unsure by about that much, and those from the blank were mostly more negative than the measured ones.", "threshold_shift_of_all_cells_V": {"mean": -0.289, "standard_error": 0.077, "cells": 128, "mean_from_the_stack_with_no_layer": -0.025}, "r2SCAN": {"vacuum_step_hafnia_less_silica_eV": -1.107, "slab_gap_eV": 4.33, "highest_filled_state_shares": {"Si": 0.02, "O": 0.95, "Hf": 0.0, "Lu": 0.01, "Mg": 0.01}, "lowest_empty_state_shares": {"Si": 0.0, "O": 0.45, "Hf": 0.55, "Lu": 0.0, "Mg": 0.0}, "threshold_shift_V": -0.433, "largest_force_left_eV_per_angstrom": 0.115, "dopants": {"Lu": {"effective_coordination_number": 5.52, "oxygen_bond_angstrom": 2.237, "share_of_its_oxygens_on_Si": 0.4, "share_of_its_oxygens_on_Hf": 0.8}, "Mg": {"effective_coordination_number": 3.9, "oxygen_bond_angstrom": 2.024, "share_of_its_oxygens_on_Si": 0.8, "share_of_its_oxygens_on_Hf": 0.27}}, "Si_O_Si_bridges": 41, "oxygens_on_one_Si": 15, "O_O_bonds": 0}, "structure_from_the_learned_potentials": {"cell_angstrom": [10.5, 10.5, 29.0], "elements": "Si O Si O O O O Si Si Si O Si Si O O O O O Si O O O Si Si O O Si O O Si Si O Si O O O O O Si O O Si O O O O O Si Si O O O O Si Si O O O O O O Si Si O O O O Si O Si O O O Hf Hf O Hf Hf O Hf Hf O O O O O O O O O Hf Hf Hf O O O O O O O Hf Hf Hf Hf O O O O Hf O O O Hf O O Hf O O O O O Hf O O O O O Hf O O O O Hf O Hf Hf Hf Hf O O O O O Hf Lu O O O Lu Mg Mg Mg Lu O Lu Mg O O O O O O", "tags": "111110010000110110011101010101100001001110000101001011000001110010111011222111211211211111222111121211121212111112122212112122121112111112111221111111111111111111", "positions_angstrom": [[6.953, 6.342, 10.083], [0.689, 8.778, 11.284], [1.618, 4.378, 10.763], [3.693, 0.837, 12.462], [6.965, 0.498, 9.386], [4.228, 0.771, 6.11], [3.615, 0.023, 8.465], [9.895, 6.086, 10.081], [8.544, 1.323, 6.226], [1.654, 8.799, 6.73], [7.317, 7.693, 6.207], [6.32, 3.353, 6.262], [8.286, 3.869, 10.89], [7.578, 2.869, 9.894], [10.498, 6.438, 8.651], [7.12, 4.994, 11.156], [0.808, 5.896, 10.996], [3.289, 8.769, 6.561], [4.272, 9.977, 7.08], [6.081, 7.521, 10.853], [0.344, 0.538, 12.566], [1.986, 6.434, 14.846], [1.027, 1.058, 5.942], [6.414, 2.007, 9.238], [3.034, 5.487, 8.127], [5.208, 2.025, 10.444], [7.544, 6.204, 6.85], [9.484, 4.515, 10.051], [8.376, 9.32, 8.09], [4.996, 0.685, 11.531], [9.118, 3.457, 13.748], [3.107, 3.1, 7.236], [0.102, 6.146, 7.072], [7.594, 2.522, 5.678], [7.888, 10.376, 5.81], [5.622, 4.379, 18.916], [9.104, 5.886, 6.543], [1.35, 9.315, 8.272], [6.442, 0.212, 14.14], [9.547, 0.121, 10.21], [8.566, 6.893, 10.469], [2.081, 4.222, 7.772], [1.308, 1.248, 7.547], [0.946, 4.78, 6.764], [2.177, 1.953, 5.163], [1.472, 3.369, 11.922], [8.712, 1.345, 7.871], [4.651, 8.282, 11.001], [7.343, 9.203, 6.81], [6.665, 4.953, 6.27], [6.294, 0.433, 12.497], [1.139, 9.95, 5.683], [4.856, 9.829, 10.637], [3.82, 5.888, 9.475], [8.544, 0.18, 8.994], [5.803, 9.532, 7.202], [6.145, 2.661, 7.741], [0.892, 7.412, 6.422], [7.179, 6.339, 8.429], [8.892, 3.148, 12.178], [1.456, 3.82, 9.227], [0.413, 10.329, 11.106], [2.012, 0.276, 8.658], [4.918, 3.121, 5.425], [3.171, 5.022, 10.748], [10.025, 1.533, 5.581], [1.604, 0.59, 10.184], [1.046, 7.171, 15.976], [5.332, 5.406, 9.661], [3.613, 2.255, 5.936], [3.619, 7.464, 9.914], [10.354, 8.039, 15.25], [2.035, 9.696, 21.988], [9.041, 8.025, 23.118], [0.302, 5.588, 21.51], [3.454, 8.97, 19.492], [9.099, 2.679, 20.923], [0.71, 4.101, 18.35], [9.051, 4.599, 22.015], [4.056, 3.541, 17.999], [5.171, 7.917, 19.401], [7.292, 6.78, 23.246], [7.814, 9.931, 14.631], [7.446, 1.133, 20.642], [5.539, 1.633, 22.692], [0.268, 5.779, 16.587], [6.965, 8.851, 19.799], [7.792, 4.3, 14.191], [0.518, 3.125, 16.546], [5.329, 1.76, 19.093], [3.782, 0.298, 22.525], [7.283, 0.297, 22.536], [5.539, 8.034, 23.111], [3.715, 1.751, 17.02], [3.806, 3.647, 20.505], [0.611, 5.904, 19.417], [1.939, 10.491, 14.725], [3.794, 9.22, 23.828], [0.194, 8.619, 19.444], [9.042, 1.629, 22.708], [8.964, 2.361, 16.699], [1.862, 1.343, 16.152], [3.769, 0.38, 18.675], [3.802, 5.592, 21.508], [3.684, 6.358, 19.605], [2.041, 1.633, 22.69], [7.411, 6.194, 19.535], [2.03, 7.126, 21.311], [6.68, 5.49, 17.634], [3.477, 1.021, 20.64], [10.262, 4.546, 14.188], [5.391, 9.778, 17.997], [2.072, 2.698, 20.986], [5.552, 4.606, 22.005], [6.778, 6.44, 15.473], [0.281, 0.295, 22.535], [5.532, 7.125, 21.306], [3.791, 6.778, 23.249], [9.252, 2.096, 14.6], [0.287, 9.215, 23.837], [10.332, 0.668, 16.48], [6.969, 0.308, 18.799], [7.281, 9.218, 23.837], [1.861, 7.78, 17.214], [2.051, 4.603, 22.007], [0.292, 6.774, 23.255], [7.401, 3.638, 20.565], [7.307, 5.59, 21.508], [0.318, 3.712, 20.5], [9.619, 2.492, 18.684], [8.257, 7.253, 17.367], [5.54, 9.698, 21.976], [5.934, 3.653, 14.661], [1.983, 0.11, 17.86], [1.548, 4.502, 15.29], [8.69, 7.927, 19.244], [5.636, 2.802, 20.87], [2.038, 8.028, 23.117], [2.287, 2.762, 14.668], [4.907, 3.938, 13.124], [0.287, 1.144, 20.692], [9.044, 7.122, 21.31], [9.035, 9.692, 21.991], [1.921, 7.573, 19.204], [8.851, 5.99, 15.496], [2.49, 4.594, 17.221], [5.286, 9.658, 14.691], [2.089, 2.747, 18.899], [0.069, 0.183, 18.723], [2.007, 7.489, 11.489], [1.986, 1.792, 12.902], [5.093, 4.14, 11.276], [10.041, 10.182, 14.543], [3.706, 8.206, 12.328], [6.503, 8.387, 16.135], [3.535, 9.726, 13.732], [5.472, 7.147, 17.622], [7.404, 1.371, 17.215], [8.273, 4.336, 16.872], [8.68, 9.838, 18.37], [5.219, 4.246, 16.442], [6.246, 1.721, 14.711]]}, "structure_after_r2SCAN": {"cell_angstrom": [10.5, 10.5, 29.0], "elements": "Si O Si O O O O Si Si Si O Si Si O O O O O Si O O O Si Si O O Si O O Si Si O Si O O O O O Si O O Si O O O O O Si Si O O O O Si Si O O O O O O Si Si O O O O Si O Si O O O Hf Hf O Hf Hf O Hf Hf O O O O O O O O O Hf Hf Hf O O O O O O O Hf Hf Hf Hf O O O O Hf O O O Hf O O Hf O O O O O Hf O O O O O Hf O O O O Hf O Hf Hf Hf Hf O O O O O Hf Lu O O O Lu Mg Mg Mg Lu O Lu Mg O O O O O O", "tags": "111110010000110110011101010101100001001110000101001011000001110010111011222111211211211111222111121211121212111112122212112122121112111112111221111111111111111111", "positions_angstrom": [[6.913, 6.358, 10.075], [0.731, 8.802, 11.5], [1.612, 4.47, 10.736], [3.732, 0.934, 12.355], [6.963, 0.481, 9.383], [4.228, 0.771, 6.11], [3.615, 0.023, 8.465], [9.857, 6.112, 10.06], [8.544, 1.323, 6.226], [1.654, 8.799, 6.73], [7.317, 7.693, 6.207], [6.32, 3.353, 6.262], [8.291, 3.888, 10.728], [7.597, 2.814, 9.831], [10.498, 6.438, 8.651], [7.103, 4.961, 11.07], [0.7, 5.894, 11.05], [3.289, 8.769, 6.561], [4.272, 9.977, 7.08], [6.056, 7.518, 10.887], [0.31, 0.689, 12.459], [1.908, 6.707, 14.3], [1.027, 1.058, 5.942], [6.412, 1.986, 9.198], [3.034, 5.487, 8.127], [5.174, 2.061, 10.34], [7.544, 6.204, 6.85], [9.406, 4.572, 9.829], [8.376, 9.32, 8.09], [5.02, 0.739, 11.424], [9.224, 3.613, 13.478], [3.107, 3.1, 7.236], [0.102, 6.146, 7.072], [7.594, 2.522, 5.678], [7.888, 10.376, 5.81], [5.698, 4.592, 18.65], [9.104, 5.886, 6.543], [1.35, 9.315, 8.272], [6.476, 0.51, 13.991], [9.564, 0.038, 10.188], [8.536, 6.911, 10.498], [2.081, 4.222, 7.772], [1.308, 1.248, 7.547], [0.946, 4.78, 6.764], [2.177, 1.953, 5.163], [1.519, 3.449, 11.893], [8.712, 1.345, 7.871], [4.607, 8.292, 10.955], [7.343, 9.203, 6.81], [6.665, 4.953, 6.27], [6.359, 0.631, 12.346], [1.139, 9.95, 5.683], [4.882, 9.841, 10.626], [3.805, 5.99, 9.441], [8.544, 0.18, 8.994], [5.803, 9.532, 7.202], [6.145, 2.661, 7.741], [0.892, 7.412, 6.422], [7.179, 6.339, 8.429], [9.025, 3.179, 11.952], [1.458, 3.838, 9.231], [0.426, 10.312, 11.102], [2.012, 0.276, 8.658], [4.918, 3.121, 5.425], [3.126, 5.169, 10.728], [10.025, 1.533, 5.581], [1.611, 0.565, 10.186], [1.07, 7.39, 15.587], [5.304, 5.443, 9.623], [3.613, 2.255, 5.936], [3.718, 7.573, 9.748], [10.349, 8.243, 14.913], [2.102, 9.984, 21.64], [9.108, 8.312, 22.771], [0.369, 5.876, 21.162], [3.514, 9.2, 19.17], [9.172, 2.972, 20.593], [0.767, 4.371, 18.008], [9.117, 4.886, 21.668], [4.099, 3.783, 17.721], [5.239, 8.165, 19.054], [7.359, 7.067, 22.898], [7.824, 10.186, 14.485], [7.531, 1.416, 20.296], [5.606, 1.92, 22.345], [0.349, 6.004, 16.204], [7.043, 9.078, 19.47], [7.915, 4.516, 13.839], [0.579, 3.375, 16.215], [5.398, 1.985, 18.791], [3.849, 0.585, 22.178], [7.35, 0.584, 22.189], [5.605, 8.321, 22.764], [3.767, 1.986, 16.761], [3.861, 3.916, 20.16], [0.672, 6.185, 19.052], [1.97, 10.691, 14.52], [3.86, 9.507, 23.481], [0.274, 8.86, 19.086], [9.109, 1.916, 22.361], [9.009, 2.609, 16.429], [1.907, 1.565, 15.923], [3.845, 0.61, 18.374], [3.869, 5.879, 21.161], [3.74, 6.605, 19.245], [2.108, 1.92, 22.343], [7.489, 6.448, 19.185], [2.097, 7.413, 20.964], [6.741, 5.695, 17.342], [3.513, 1.284, 20.296], [10.36, 4.715, 13.886], [5.455, 9.993, 17.694], [2.13, 2.981, 20.654], [5.619, 4.893, 21.658], [6.79, 6.544, 15.13], [0.348, 0.582, 22.188], [5.599, 7.412, 20.958], [3.858, 7.065, 22.901], [9.319, 2.285, 14.376], [0.354, 9.502, 23.489], [10.384, 0.918, 16.265], [7.028, 0.533, 18.498], [7.348, 9.505, 23.489], [1.952, 7.984, 16.787], [2.118, 4.89, 21.659], [0.359, 7.061, 22.908], [7.484, 3.93, 20.241], [7.374, 5.877, 21.16], [0.387, 4.007, 20.166], [9.691, 2.794, 18.374], [8.305, 7.491, 16.986], [5.607, 9.985, 21.629], [6.038, 4.021, 14.429], [2.043, 0.319, 17.599], [1.648, 4.663, 14.946], [8.763, 8.17, 18.874], [5.721, 3.1, 20.51], [2.104, 8.316, 22.769], [2.386, 2.924, 14.44], [4.853, 4.274, 13.02], [0.36, 1.447, 20.36], [9.111, 7.409, 20.963], [9.102, 9.98, 21.643], [1.991, 7.827, 18.822], [8.898, 6.182, 15.119], [2.565, 4.849, 16.851], [5.316, 9.952, 14.529], [2.135, 3.024, 18.558], [0.13, 0.431, 18.442], [1.824, 7.415, 12.234], [2.017, 1.827, 12.76], [5.046, 4.181, 11.165], [10.033, 10.408, 14.354], [3.688, 8.234, 12.305], [6.55, 8.54, 15.791], [3.569, 9.864, 13.606], [5.54, 7.354, 17.292], [7.464, 1.621, 16.947], [8.328, 4.575, 16.54], [8.751, 10.074, 18.057], [5.28, 4.491, 16.21], [6.329, 2.055, 14.475]]}, "run_times": ["melt and quench of 2 cells with the learned potential PET-MAD, 64 runs (162 atoms): 2,270 to 4,951 s each on 4 vCPUs (AMD EPYC, Intel Xeon).", "r²SCAN relaxation, 128 runs (162 atoms): 87 to 965 s each on 16 vCPUs (AMD EPYC, Intel Xeon).", "HSE06 single point, 4 runs (162 atoms): 624 to 1,263 s each on 16 vCPUs (AMD EPYC, Intel Xeon)."]}